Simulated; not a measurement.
{"formula": "SrEuI2F2", "space_group": "P4mm", "property": "magnetic ground state among collinear orders", "method": {"name": "r²SCAN+rVV10", "program": "dft", "known_error": "On compounds whose moments are Eu's in our tests, it told rightly whether a magnet has a net moment or is an antiferromagnet in 40 of 65, gave a net moment to 25 of the 51 antiferromagnets, and gave moments to all 6 that have no magnetic order. Its competing phases and elements may have used any of our builds. Put on one zero, their energies agreed within 0.13 meV per atom in nine of ten, but about one magnetic run in fifty ended in another state."}, "notes": ["The moments are spins alone, and a site's is that within a sphere whose radius is about 0.4 of its atom's shortest bond.", "The values with spin–orbit coupling rest on a further run, with no atom moved and the spins started along c. All the others leave it out.", "r²SCAN can make the volume of a compound of divalent Eu 5% too small.", "r²SCAN puts europium's filled 4f states too high, so the real gap may be much wider than r²SCAN's.", "With spin–orbit coupling a gap in r²SCAN+rVV10 is usually too narrow, so it needn't be nearer the real one than the gap without."], "caution": "Some of these results are doubtful; see the notes after them.", "structure": {"cell": {"a": 4.221, "c": 8.777}, "sites": [["Sr", "1a", 0, 0, 0], ["Eu", "1b", 0.5, 0.5, 0.3053], ["I", "1a", 0, 0, 0.4808], ["I", "1b", 0.5, 0.5, 0.8167], ["F", "2c", 0.5, 0, 0.151]], "relaxed_in": "r²SCAN+rVV10", "starting_structure": "a calculated one from the Open Quantum Materials Database"}, "values": {"magnetic_order": "ferromagnetic", "kind_of_order_is_decided_in_this_method": false, "net_moment_μB_per_formula_unit": 7.0, "magnetisation_T": 0.52, "site_moments_μB": {"Eu": 6.77}, "with_spin_orbit": {"sizes_of_spin_moments_μB": {"Eu": 6.75}, "net_spin_moment_μB_per_formula_unit": 6.98}, "without_it_on_the_same_k_points": {"sizes_of_spin_moments_μB": {"Eu": 6.77}, "net_spin_moment_μB_per_formula_unit": 7.0}, "list_of_orders": [{"order": "parallel spins", "energy_meV_per_magnetic_atom": 0}, {"order": "spins opposed in none of the Eu–Eu pairs at 4.22 Å and all at 8.78 Å", "energy_meV_per_magnetic_atom": 0.1}, {"order": "spins opposed in all of the Eu–Eu pairs at 4.22 Å and none at 8.78 Å", "energy_meV_per_magnetic_atom": 0.2}, {"order": "spins opposed in all of the Eu–Eu pairs at 4.22 Å and all at 8.78 Å", "energy_meV_per_magnetic_atom": 0.2}]}, "ground_state": {"method": "r²SCAN+rVV10", "program": "dft", "energy_above_hull_meV_per_atom": 0}, "notes_on_the_results": {"notes": ["By their coarse meshes of k-points, the list's energies can be several meV off.", "The lowest orders that were compared lie within 1 meV per magnetic atom of each other, so in this method the crystal would order only below about 10 K, if at all, unless other pairs of spins couple more strongly.", "The magnetic order is undecided, since the lowest states are too close to rank with confidence. One of them has opposed spins and no net moment, and the values are for another.", "This is the lowest state found from six collinear starts. The list's distances and energies, per Eu, are from rougher runs with fewer k-points, on the structure relaxed from parallel spins. With the full k-points, and relaxed only where that promised a gain, the best other state lies 0.1 meV per Eu higher. The gap depends on the order: in r²SCAN+rVV10 and on the same k-points, another state, with opposed spins and no net moment, has a gap that is 0.10 eV wider. In the rougher runs, an opposed order at +0.2 meV per Eu has a gap in r²SCAN+rVV10 that is 0.20 eV wider than parallel spins'. The list leaves out further states, from +0.7 up."]}}